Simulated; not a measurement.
{"formula": "Sr2CuO2Cl2", "space_group": "I4/mmm", "property": "relaxed structure and ground state", "method": {"name": "B3LYP", "program": "dft", "in_general": "The crystal is relaxed with density functional theory in a plane-wave PAW code, using B3LYP, a hybrid functional that was fitted to molecules, with a fifth of exact exchange, with spin. DFT starts from a learned potential's guess (PET-MAD or PET-OMat) where that lies near the starting structure, and from the starting structure too where the guess goes far. A few collinear magnetic orders are tried wherever a moment survives, and the relaxation keeps the starting symmetry unless such an order lowers it. All this is at 0 K, for perfectly ordered crystals, without zero-point energy, spin–orbit coupling, a Hubbard U or long-range dispersion forces. Here r²SCAN relaxes each crystal first and searches its magnetic orders. B3LYP then relaxes it again on a coarser k-mesh, and its energy is corrected to the usual mesh by the change that r²SCAN shows between the two. In HSE06, where we tested it, that leaves an error of about 2 meV per atom in an insulator, and up to 20 in a metal. Where both functionals give a crystal no moments and a gap of over 0.15 eV, and r²SCAN shows that the coarser mesh displaces its structure, that is corrected in the same way."}, "structure": {"cell": {"a": 3.996, "c": 16.519}, "sites": [["Sr", "4e", 0, 0, 0.397], ["Cu", "2a", 0, 0, 0], ["O", "4c", 0, 0.5, 0], ["Cl", "4e", 0, 0, 0.1781]], "relaxed_in": "B3LYP", "starting_structure": "a measured one from the Crystallography Open Database", "before_relaxation": {"space_group": "I4/mmm", "cell": {"a": 3.975, "c": 15.618}, "sites": [["Sr", "4e", 0, 0, 0.3922], ["Cu", "2a", 0, 0, 0], ["O", "4c", 0, 0.5, 0], ["Cl", "4e", 0, 0, 0.1832]]}}, "values": {"volume_Å3_per_atom": 18.84, "density_g_per_cm3": 4.3, "formation_energy_eV_per_atom": -2.308, "band_gap_eV": 2.55, "least_direct_gap_eV": 3.36, "magnetic_order": "antiferromagnetic", "net_spin_moment_μB_per_formula_unit": 0.0, "largest_atomic_spin_moment_μB": 0.62}, "measured": ["Measured at an unlisted temperature: a = 3.975 Å and c = 15.618 Å (Grande and Müller-Buschbaum, Zeitschrift für anorganische und allgemeine Chemie, 1975; COD 2002194). The relaxed volume is 6.9% larger. In the measured cell, the relaxed fractional coordinates put every atom within 0.08 Å of its measured place."], "notes_on_the_results": {"notes": ["Relaxed Sr₂CuO₂Cl₂: space group I4/mmm, 7 atoms in the primitive cell, 18.84 Å³ per atom, 4.30 g/cm³", "Neighbours: Sr has 4 O at 2.62 Å, 5 Cl (4 at 3.09 and 1 at 3.61 Å), 4 Cu at 3.30 Å and 1 Sr at 3.40 Å. Cu has 4 O at 2.00 Å and 2 Cl at 2.94 Å [CuO₄Cl₂ octahedron, uneven bonds]. O has 2 Cu at 2.00 Å (180° apart) and 4 Sr at 2.62 Å. Cl has 1 Cu at 2.94 Å and 5 Sr (4 at 3.09 and 1 at 3.61 Å). The shortest Cu–Cu distance is 4.00 Å.", "The strongest bonds, judged by their lengths, form layers, and the shortest contact between those is Sr–Cl at 3.61 Å.", "Formation energy: −2.308 eV per atom, from fcc Sr (space group Fm-3m), fcc Cu (space group Fm-3m), O₂ molecules and Cl₂ molecules.", "Magnetism: antiferromagnetic, with no net moment. Spins are opposed in all of the Cu–Cu pairs at 4.00 Å and in none at 5.65 Å. The spins form alternating (110) layers, 2.8 Å apart. The pairs that O bridges at over 140° are Cu–O–Cu at 4.00 Å (180°), all opposed. The moments within atomic spheres, whose radii are about 0.4 of each atom's shortest bond and so grow with it, are Cu ±0.62 μB. r²SCAN searched the magnetic orders from five collinear starts, and its best with opposed spins was then relaxed in B3LYP, as were parallel spins. In B3LYP it lies 291 meV per Cu below them. Only one of the two has a gap, so they may differ in the state of their orbitals and not just in the coupling of their spins. Their moments differ in size, with 0.34 μB on an atom of Cu for parallel spins and 0.62 for opposed, so they may differ in their spin state too. So that difference isn't given as the energy between orders. In r²SCAN itself, the best order with opposed spins lies 78 meV per Cu below parallel spins.", "r²SCAN had relaxed the crystal to 17.68 Å³ per atom.", "Band gap (B3LYP): 2.55 eV, indirect. The least direct gap is 3.36 eV. That is in the zone of the magnetic cell, which is twice as large as the crystal's primitive cell and folds its bands. On this structure r²SCAN's gap is 0.57 eV, and its least direct gap is 1.23 eV."]}, "run_times": {"this_calculation": ["r²SCAN single point, 16 runs: from 4 s (7 atoms, 64 k-points, spin-polarised) to 26 s (7 atoms, 675 k-points, spin-polarised) on 4 vCPUs, summing to 3.3 min.", "r²SCAN single point, 3 runs (14 atoms, spin-polarised): from 6 s (200 k-points) to 14 s (100 k-points, light settings) on 16 vCPUs (AMD EPYC), summing to 29 s.", "r²SCAN relaxation, 3 runs (spin-polarised, 4 steps): from 6 s (14 atoms, 72 k-points) to 7 s (7 atoms, 400 k-points) on 16 vCPUs, summing to 20 s.", "B3LYP single point, 2 runs (14 atoms, spin-polarised): 15 s (24 k-points) and 30 s (32 k-points) on 16 vCPUs.", "PBEsol+U single point, 5 runs (spin-polarised): from 3 s (7 atoms, 25 k-points) to 6 s (14 atoms, 15 k-points) on 4 vCPUs (AMD EPYC), summing to 20 s.", "PBEsol+U search for the lowest filling of the orbitals, 2 runs (spin-polarised, light settings): 2 s (7 atoms, 25 k-points) and 4 s (14 atoms, 15 k-points) on 4 vCPUs (AMD EPYC).", "B3LYP single point, 7 runs (spin-polarised): from 1.9 min (14 atoms, 32 k-points) to 14 min (7 atoms, 64 k-points) on 16 vCPUs, summing to 38 min.", "B3LYP single point, with its SCF unconverged (7 atoms, 64 k-points, spin-polarised): 15 s on 16 vCPUs (Intel Xeon).", "B3LYP relaxation (14 atoms, 32 k-points, spin-polarised, 6 steps): 88 s on 16 vCPUs (AMD EPYC).", "B3LYP relaxation (7 atoms, 64 k-points, spin-polarised, 8 steps): 46 min on 16 vCPUs (AMD EPYC).", "r²SCAN single point with band energies, 3 runs (14 atoms, 160 k-points, spin-polarised): from 11 s (bands at 34 k-points) to 19 s (bands at 105 k-points) on 16 vCPUs (AMD EPYC), summing to 44 s.", "B3LYP single point with band energies (14 atoms, 24 k-points, bands at 4 k-points, spin-polarised): 62 s on 16 vCPUs (Intel Xeon).", "Together these used 24 vCPU-hours."]}}